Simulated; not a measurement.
{"formula": "C14H11O4Rb", "space_group": "C2/c", "property": "band gap under pressure", "method": {"name": "r²SCAN+rVV10, from cells of slightly less and more volume with the shape and atoms relaxed, at 0 K", "program": "dft", "known_error": "In our tests of r²SCAN on nine mostly stiff crystals without moments, the gap's dE/d ln V was on average 1.0 eV from the measured one and its dE/dP 7 meV per GPa, though a soft crystal's error per GPa can be many times that."}, "notes": ["Its molecules, chains or layers are only weakly bound to one another, so the modulus, and any slope per GPa, is rough.", "The remaining notes are on the crystal's structure and ground state.", "The gap in r²SCAN+rVV10 is typically 20 to 30% too narrow, by our tests."], "caution": "Some of these results are doubtful; see the notes after them.", "structure": {"cell": {"a": 28.871, "b": 6.817, "c": 6.381, "beta": 99.91}, "sites": [["Rb", "4e", 0, 0.2192, 0.25], ["H", "4e", 0, 0.6537, 0.25], ["H", "8f", 0.1, 0.415, 0.4794], ["H", "8f", 0.1424, 0.0676, 0.0374], ["H", "8f", 0.182, 0.4255, 0.4159], ["H", "8f", 0.2254, 0.0814, 0.979], ["H", "8f", 0.2453, 0.2619, 0.6716], ["C", "8f", 0.0671, 0.2329, 0.8042], ["C", "8f", 0.1164, 0.2408, 0.7628], ["C", "8f", 0.1276, 0.3419, 0.588], ["C", "8f", 0.1517, 0.1456, 0.9027], ["C", "8f", 0.1738, 0.3479, 0.5531], ["C", "8f", 0.1979, 0.1536, 0.8691], ["C", "8f", 0.209, 0.2552, 0.6952], ["O", "8f", 0.0382, 0.3579, 0.6974], ["O", "8f", 0.0557, 0.1154, 0.934]], "relaxed_in": "r²SCAN+rVV10", "starting_structure": "a measured one from the Crystallography Open Database"}, "values": {"gap_slope_with_pressure_meV_per_GPa": -195, "gap_slope_with_log_volume_eV": 2.61, "least_direct_gap_slope_with_log_volume_eV": 2.67, "hydrostatic_bulk_modulus_GPa": 13.4}, "ground_state": {"method": "r²SCAN+rVV10", "program": "dft", "energy_above_hull_meV_per_atom": 145, "band_gap_eV": 3.85, "magnetic_order": "none"}, "notes_on_the_results": {"notes": ["With 2% less and more volume (steps of 0.02 in ln V), and the shape and atoms relaxed, the pressure changes by +0.29 and −0.25 GPa, which is a bulk modulus of 13.4 GPa. Each 1% of volume changes a by 0.05%, b by 0.41% and c by 0.51%, and the angles too.", "The r²SCAN+rVV10 gap changes by −53 meV when squeezed and by +51 meV when stretched, so dE/d ln V is 2.61 eV and dE/dP is −195.4 meV per GPa.", "The least direct gap changes by −54 meV when squeezed and by +52 meV when stretched, so its dE/d ln V is 2.67 eV and its dE/dP is −199.9 meV per GPa.", "Its elastic constants didn't settle whether the structure is mechanically stable, and these results are for it with its symmetry kept.", "The remaining notes are on the crystal's structure and ground state.", "Its volume ends 6% smaller than in the measured structure from which it began. The calculation leaves out thermal and zero-point expansion."]}, "run_times": {"this_property": ["r²SCAN+rVV10 relaxation in a fixed cell, 9 runs (60 atoms, 64 k-points): from 30 s (1 step) to 86 s (9 steps) on 16 vCPUs (Intel Xeon), summing to 8.3 min.", "r²SCAN+rVV10 single point with band energies, 3 runs (60 atoms, 20 k-points): from 17 s to 28 s (both of those: bands at 46 k-points) on 16 vCPUs (Intel Xeon), summing to 65 s.", "Together these used 2.5 vCPU-hours."]}}